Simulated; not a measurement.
{"formula": "ZrRh", "space_group": "Cmcm", "property": "orbital make-up of the electronic states", "method": {"name": "r²SCAN, with Löwdin's projections of the states", "program": "our DFT code", "known_error": "In our tests on 61 crystals, our DFT code and VASP agreed within 0.05 eV on a centre and 1 point on a share nine times in ten, but another choice of orbitals often changes a share by 10 to 60% of itself, and typically moves a centre by 0.1 eV, or by 0.3 for an early metal's d and 0.7 for a metal's p."}, "notes": ["Our DFT code projects the states on free atoms' orbitals, made orthogonal by Löwdin's method, and our own script averages over energy, so counts and shares are approximate.", "A shell's centre is the mean energy of the middle 80% of its filled states, over all its element's atoms, and its marks are the means around their 10% and 90% points. Its count includes its share of the bonds, so a formally empty shell has one too.", "Energies are from the Fermi level, and states are counted down to −12 eV, or −17 for Zr 4d. A shell may have gaps between its marks, so its centre is a mean and needn't be a level. Weight in a distant band can pull a mark far out, and the centre too.", "Densities of states are of both spins, and are converged to about 5%, except beside narrow peaks and in dips. Those at the Fermi level are averaged over about 0.1 eV, so beside a steep edge they take in its tail.", "The rest of the states lies in shells that aren't named, such as most elements' outer s, or in no orbital, as between the atoms. Most metals' empty p shells aren't projected on, so their neighbours' counts and shares take in part of that weight.", "The remaining notes are on the crystal's structure and ground state.", "A crystal with this formula and space group has been made, but this one began from another, predicted structure, and needn't have the same arrangement of atoms."], "caution": "The crystal's structure or ground state is in some doubt; see the notes after the results.", "structure": {"cell": {"a": 3.216, "b": 10.057, "c": 4.454}, "sites": [["Zr", "4c", 0, 0.1404, 0.25], ["Rh", "4c", 0, 0.4067, 0.25]], "relaxed_in": "r²SCAN", "starting_structure": "a guess, made by putting other elements into a known structure and scaling its cell"}, "values": {"filled_shells": {"Zr 4d": {"electrons_per_atom": 2.9, "centre_eV": -2.58, "lower_mark_eV": -4.4, "upper_mark_eV": -0.4}, "Rh 4d": {"electrons_per_atom": 8.3, "centre_eV": -2.96, "lower_mark_eV": -4.3, "upper_mark_eV": -1.6}}, "states_at_the_fermi_level_per_eV_per_atom": 0.7, "mean_states_per_eV_per_atom_in_ranges_from_the_fermi_level": {"−1.5 to 0 eV": 0.6, "−0.3 to 0 eV": 0.69, "0 to 0.3 eV": 0.74, "0 to 1.5 eV": 0.75}, "shares_at_the_fermi_level_percent": {"Zr 4d": 59, "Rh 4d": 21, "the rest": 20}, "states_at_the_fermi_level_per_eV_per_atom_of_its_element": {"Zr 4d": 0.83, "Rh 4d": 0.29}}, "ground_state": {"method": "r²SCAN", "program": "our DFT code", "energy_above_hull_meV_per_atom": 20, "magnetic_order": "none"}, "notes_on_the_results": {"notes": ["Within 1.5 eV of the Fermi level the density of states, per eV and atom and averaged over about 0.1 eV, is highest (1.15) at +1.10 eV. Within 1.5 eV of the Fermi level it is lowest (0.32) at −1.05 eV.", "The remaining notes are on the crystal's structure and ground state.", "The crystal's relaxation moved far from the starting structure.", "The crystal lies 20 meV per atom above another structure of this formula, one from the Materials Project in space group Pnma."]}, "run_times": {"this_property": ["Our DFT code, r²SCAN single point with density of states (4 atoms, 1,152 k-points, 6,615-point k-mesh for the density of states): 15 s on 16 vCPUs (Intel Xeon)."]}}